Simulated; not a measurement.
{"formula": "TbMoB4", "space_group": "Pbam", "property": "quasiparticle band gap", "method": {"name": "G₀W₀ from HSE06, without phonons or spin–orbit coupling", "program": "our DFT code", "known_error": "In our tests on six crystals whose gaps in r²SCAN are too narrow to start from, G₀W₀ from HSE06 without spin–orbit coupling was 0.1 to 0.5 eV wider than the measured gap."}, "notes": ["The 4f electrons of Tb are held in the core, so this is the gap between the other bands, and any 4f level inside it is missed. There is no harder PAW file with that core, so every run has the usual one for Tb.", "Our DFT code gives the quasiparticle levels, and our own scripts extrapolate them in plane waves and k-points and interpolate them onto a denser mesh of k-points.", "Coordinates of k are in the reciprocal axes of the conventional cell.", "The remaining notes are on the crystal's structure and ground state.", "Tb is calculated as trivalent, with its 4f electrons held in the core, so their moment and levels are left out. Its PAW file is pslibrary's, regenerated with an added f projector that was set by agreement with VASP."], "structure": {"cell": {"a": 6.028, "b": 11.65, "c": 3.631}, "sites": [["Tb", "4g", 0.1269, 0.1496, 0], ["Mo", "4g", 0.1283, 0.4171, 0], ["B", "4h", 0.0243, 0.693, 0.5], ["B", "4h", 0.1137, 0.5472, 0.5], ["B", "4h", 0.1342, 0.9681, 0.5], ["B", "4h", 0.2146, 0.8142, 0.5]], "relaxed_in": "r²SCAN", "starting_structure": "a calculated one from the Materials Project"}, "values": {"band_gap_eV": 0.43, "gap_type": "indirect", "valence_top_at": "near k = (0.27, 0, 0)", "conduction_bottom_at": "near k = (0.37, 0, 0.1)", "least_direct_gap_eV": 0.55, "least_direct_gap_at": "near k = (0.29, 0, 0)", "numerical_error_eV": 0.07, "quasiparticle_weight_at_valence_top": 0.77, "quasiparticle_weight_at_conduction_bottom": 0.79, "gap_between_the_same_states_in_HSE06_eV": 0.48, "gap_between_the_same_states_with_bare_exchange_eV": 3.7}, "ground_state": {"method": "r²SCAN", "program": "our DFT code", "energy_above_hull_meV_per_atom": 0, "band_gap_eV": 0.27, "magnetic_order_without_4f_moments": "none"}, "notes_on_the_results": {"notes": ["At their nearest, the two edges' k-points lie 0.20 Å⁻¹ apart.", "On 64 k-points, with the screening and the empty bands cut off at 100 eV, G₀W₀'s gap is an unconverged 0.33 eV. Extrapolating the mesh, from 32 and 64 points, changes that by +0.03 eV. Extrapolating the basis, by runs with harder PAW files and cutoffs of up to 260 eV on a coarser mesh, and by a remainder that is fitted to higher cutoffs in small cells, changes it by +0.07 eV. An edge lies between the mesh's points, where the correction is interpolated. The numerical error is about ±0.07 eV, mostly from the basis."]}, "run_times": {"this_property": ["Our DFT code, G₀W₀@HSE06 quasiparticle energies with their ground state, 4 runs (24 atoms): from 65 s (6 k-points, 697 bands, 105 eV screening cutoff) to 2.6 min (6 k-points, 2,502 bands, 260 eV screening cutoff) on 16 vCPUs, summing to 7.0 min.", "Our DFT code, G₀W₀@HSE06 quasiparticle energies with their ground state (24 atoms, 64 k-points, 653 bands, 100 eV screening cutoff): 1.7 min on 60 vCPUs (Intel Xeon).", "Our DFT code, G₀W₀@HSE06 quasiparticle energies with their ground state (24 atoms, 6 k-points, 653 bands, 100 eV screening cutoff): 2.2 min on 4 vCPUs (Intel Xeon).", "Our DFT code, r²SCAN single point with band energies (24 atoms, 135 k-points, bands at 18 k-points): 13 s on 16 vCPUs (Intel Xeon).", "Together these used 3.8 vCPU-hours."]}}